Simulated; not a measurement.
{"defect": "a vacancy of O", "passivant": "N", "place": "1.1 Å into the amorphous Al₂O₃ from interface 2, the N face, (000-1), of Al₀.₂₅Ga₀.₇₅N under Al₂O₃", "stack": "Al₂O₃ on Al₀.₂₅Ga₀.₇₅N(0001)", "series": ["the passivants of one O vacancy (at O187, a vacancy of O) in a stack of Al₂O₃ on Al₀.₂₅Ga₀.₇₅N(0001), by the passivant", "N, at the vacancy that O187 leaves in a stack of Al₂O₃ on Al₀.₂₅Ga₀.₇₅N(0001), and in stacks of the same bonding, by the channel's share of Al"], "model": "The clean cell has 285 atoms and is 11.5 × 11.5 Å in the plane. It repeats 13 Å of Al₀.₂₅Ga₀.₇₅N and 11 Å of amorphous Al₂O₃, with no vacuum. The cell is a periodic stack of 13 Å of Al₀.₂₅Ga₀.₇₅N(0001), at GaN's r²SCAN lattice in the plane, and 11 Å of amorphous Al₂O₃, of about 3.2 g/cm³. The alloy's Al atoms lie at random, while its band edges are those of an ordered crystal. The channel's two faces have 12 N–Al, 10 Ga–O, 4 Al–O, 3 N–H and 1 Ga–H bonds. The film has just enough oxygen to close every shell. The learned potentials NEP89 and PET-MAD melted the film and cooled it over about 110 ps, with restraints that kept the faces' chosen bonds, the layers and a small dipole, and hindered its crystallising. It was chosen from several such quenches for a clean gap and a weak field in the channel, in r²SCAN, as Al₂O₃ on GaN(0001), whose elements were then changed. r²SCAN made and undid 24 defects in it, to let it settle, and relaxed its atoms and its period. A real interface has many local structures, and this is only one model. The disorder of so small a cell leaves a built-in field of about 0.6 V/nm in the film, in HSE06, which shifts its levels with depth. The Al₂O₃ has partly ordered, following the crystal, with its O in five planes, so it is no true glass, though its band edges are taken as the glass's.", "method": "Plane-wave PAW DFT in our DFT code, with waves that fade out about a cutoff of 510 eV and end at 561, the one k-point (¼, ¼, ¼) and 0.01 eV of Gaussian smearing. The meta-GGA r²SCAN and the screened hybrid HSE06 each relaxed all the atoms, at a fixed lattice. The learned potential PET-MAD, which knows no charge, relaxed 106 starts of the bare defect and 48 with the passivant, and proposed their forms. Rough neutral single points, and then the relaxed states' orbitals, suggested which charges could be stable with the Fermi level between about -0.9 and 4.5 eV on HSE06's scale below. No charge past ±4 was tried, nor past ±2 in a cell that differs from the clean one only by an O atom or an added H. This case is an exception, as its search went on to +5. r²SCAN relaxed the likeliest forms, and any that were built by rule, with the charge +2, +1, 0, −1 or −2 when bare and +5, +4, +3, +2, +1, 0 or −1 with the passivant. In each charge that the bare defect or the passivated one held, it also relaxed any new form among the lowest two that another learned potential found from those forms and 32 or more distortions. For the bare and the passivated defect that search had two rounds, whose starts and forms are counted together, repeats included. The second had more and other distortions, and handed up to twice as many forms to r²SCAN. There were also starts with the guest bonded to nearby O atoms, as nitrite, sulfite or selenite, and with any H of its own as a proton beside it. HSE06 relaxed the lowest of them, and further starts. Each charge's lowest state was then solved again with a free spin and a search for lower electronic states. A charge counts only if it stays at the defect, and its periodic images are removed by this study's own solution of Komsa and Pasquarello's model for layered dielectrics. The single points are only of the charges that HSE06 holds. So small a cell can't show a shallow level. A layer's band edges are calculated apart, in the same functional on a k-mesh, and lined up by the potential at its inner atoms. They are the bulk material's, and lack a thin layer's confinement, though a monolayer's are those of the lone sheet. A crystal's have r²SCAN's shift from spin–orbit coupling, which nothing else has, and a glass's lie in the tails of its bands. No energy has vibrations or temperature.", "known_errors": "Against 10 measured activation energies of H₂'s reaction with dangling bonds and of the H's loss, with zero-point terms, HSE06 was 0.35 eV off on average (16% of their size). That missed our marks, but beat predicting no change between like cases. The others' mean misses were: HISS 0.36 eV (17%), r²SCAN 0.39 eV (18%). At the Si and Ge of a channel, its barriers counted from H₂ in the gas were on average 0.33 eV too low (21%), and its energies to free an H atom 0.48 eV too high (18%). Some of the measured barriers count from H₂ dissolved in the oxide, which could move that first error by 0.1 eV (6%) either way. Those are all in Si, SiGe, SiC or SiO₂, and no other material's, passivant's or step's energy was checked. r²SCAN's anharmonic X–H stretches were on average 2.6% from 12 measured ones, some of them on free surfaces. That failed our check, as it did no better between like cases than predicting no change. Against 10 measured levels of dangling bonds at Si and SiC under SiO₂, HSE06 was 0.58 eV off on average (28% of the gap). That failed our check, as it did no better between like cases than predicting no change. On Si its +1/0 levels were on average 0.31 eV too low (28%), and its 0/−1 levels 0.13 eV too high (12%). On SiC those of a C adatom over a second-layer C, which may not be the measured centre, were 2.01 eV too high (62%). On the hollow site, which was tried afterwards, its +1/0 level was 0.43 eV too low (13%), and its 0/−1 level 0.92 eV too high (28%). Against 46 measured levels of main-group defects in bulk crystals, placed in the middle of such stacks' channels, HSE06 gave a value for 43, and was 0.13 eV off on average (7% of the gap). That missed our marks, but beat predicting no change between like cases. Against 24 measured levels of transition metals placed likewise, HSE06 was 0.18 eV off on average (13% of the gap). That passed our check. Against 9 measured levels in insulators, which are less surely assigned, HSE06 gave a value for 7, and was 0.54 eV off on average (8% of the insulator's calculated gap), mostly too low. That missed our marks, but beat predicting no change between like cases. Against 36 measured valence offsets at insulators, HSE06 was 0.73 eV off on average (36% of their size), mostly too low. That missed our marks, but beat predicting no change between like cases. HSE06's isotropic hyperfine couplings were a median of 22% from 9 measured ones. That missed our marks, but beat predicting no change between like cases. This stack's HSE06 barrier for holes from Al₀.₂₅Ga₀.₇₅N into amorphous Al₂O₃, at its (0001) face, is 0.77 eV (77%) under the median of 2 laboratories' measurements. This stack's HSE06 barrier for electrons from Al₀.₂₅Ga₀.₇₅N into amorphous Al₂O₃, at its (0001) face, is 0.64 eV (30%) under one laboratory's measurement. A 4×4 k-mesh moved r²SCAN's formation energies of seven defects by up to 0.03 eV (about 1%) in a stack on Si that is 12 Å wide, and a Si vacancy's by 0.18 eV (about 5%) in one of 11 Å. The search for forms had one round unless the method says two, and it can miss a lower one, above all in a glass. After one round, a harder search put some charge over 0.1 eV lower in r²SCAN in 18 of 70 random defects, by 0.55 eV on average (19% of those formation energies) and up to 1.3. After two, a third round did so in 8 of 50 others, by 0.47 eV on average (23% of those formation energies) and up to 1.0. A state with fewer than two unpaired electrons had our DFT code's light search for lower electronic states, and its standard one lowered none of 180 such states. In 139 defects, VASP's r²SCAN levels on the same structures differed by 0.02 eV on average (0.8% of the first layer's HSE06 gap). In 73 cases drawn at random, a wider search from another seed found a passivated form over 0.1 eV lower in r²SCAN for 21, by up to 3.44 eV (74% of its binding energy). In 69 cases, VASP's r²SCAN binding energy on the same structures differed by 0.03 eV on average (0.5%).", "notes": ["In HSE06's charge +5 the passivant has left the vacancy's neighbours, and bonds only to N11. The vacancy has itself moved or spread, so that charge's energies and levels include a rearrangement, which the bare defect's may lack. ", "In HSE06's charge +4, +3 and +2 the passivated vacancy has moved or spread, by the test that the bare one has. Such a charge's energies and levels include that rearrangement.", "At a level outside the gap of Al₀.₂₅Ga₀.₇₅N, one of the two charges would in time give its carrier to those bands. It stays at the defect here, since this thin cell's gap is wider or its own atoms hold it.", "Bare: In r²SCAN charge +2 lies 3.82 eV lower, by its relaxation alone, once the defect has moved to a site nearby, which isn't counted here.", "Bare: In HSE06's charge +1, 0, −1 and −2 a neighbouring N has moved into the vacant site and left its own, which makes another defect. So a level between such a charge and another joins two different defects.", "Bare: No vacancy was annealed. An ionic glass can close up around an ionised one, so charge +2 may reach lower forms, which would raise its levels. In two bulk cells of amorphous IGZO, anneals gained 0.5 to 0.9 eV, though much of that may have been the glass's own ageing.", "Bare: The defect may have further levels in its own layer's wider gap, since a charge whose orbital lies in the bands of Al₀.₂₅Ga₀.₇₅N can't be kept on it here.", "Bare: A level within about 1 eV of an edge of amorphous Al₂O₃ may be that of a carrier which the glass traps by itself, beside the defect.", "With the passivant: In HSE06 these atoms have left their sites in the clean stack, by up to 1.6 Å: in charge +5, +4, +3 and +2, O216. The energies and levels of such a charge include that rearrangement.", "With the passivant: In HSE06's charge +5 the stack has rebonded well beyond the defect, and an atom over 5 Å away has moved by over 1 Å. Its energy and levels include that rearrangement.", "With the passivant: The defect may have further levels in its own layer's wider gap, since a charge whose orbital lies in the bands of Al₀.₂₅Ga₀.₇₅N can't be kept on it here.", "With the passivant: A level within about 1 eV of an edge of amorphous Al₂O₃ may be that of a carrier which the glass traps by itself, beside the defect.", "With the passivant: In charge +5 it lies 0.0 Å into the Al₀.₂₅Ga₀.₇₅N from interface 2, the N face, (000-1), of Al₀.₂₅Ga₀.₇₅N under Al₂O₃.", "With the passivant: In HSE06's charge +5 and +4 two anions have bonded to each other as N₂: the added N and the nitride's own N11. In +5 that molecule is free (1.10 Å), and in +4 (1.17 Å) N11 keeps one of its three bonds to Ga. So those energies and levels include taking an N out of the nitride, and neither is nitrite."], "conventions": "Edges, levels and orbitals count from each functional's own valence edge of Al₀.₂₅Ga₀.₇₅N, where that layer comes nearest to the bare defect. A built-in field makes that edge vary with depth, which moves any energy that changes the charge. A binding energy is what it takes to remove the passivant, and a reaction energy is negative where passivation gives energy off. An energy at an edge or at mid-gap has the Fermi level there in Al₀.₂₅Ga₀.₇₅N, and each defect in its lowest held charge. Atoms keep their numbers in the clean stack, added ones follow those, and z runs across the layers. Each near atom is at its periodic image nearest the defect, so a bond may cross the cell's edge. An IAO charge is an atom's charge in our DFT code's intrinsic atomic orbitals.", "band_edges_eV": {"HSE06": {"Al₀.₂₅Ga₀.₇₅N": {"valence": 0.0, "conduction": 3.71}, "amorphous Al₂O₃": {"valence": -0.94, "conduction": 4.5}}, "HISS": {"Al₀.₂₅Ga₀.₇₅N": {"valence": 0.0, "conduction": 4.6}, "amorphous Al₂O₃": {"valence": -1.17, "conduction": 5.33}}, "TASK": {"Al₀.₂₅Ga₀.₇₅N": {"valence": 0.0, "conduction": 3.67}, "amorphous Al₂O₃": {"valence": -0.75, "conduction": 5.37}}, "r²SCAN": {"Al₀.₂₅Ga₀.₇₅N": {"valence": 0.0, "conduction": 2.89}, "amorphous Al₂O₃": {"valence": -0.68, "conduction": 3.7}}, "G₀W₀ from HSE06, in the bulk crystal, on HSE06's scale, with no like correction to the defect's levels": {"known_error": "G₀W₀'s edges aren't shown to be better than the hybrids'. It has no vertex terms or vibrations, its gap of Si is 1.41 eV, or 26% over the 1.12 measured at room temperature, and a start from r²SCAN made seven crystals' gaps 6 to 15% narrower.", "Al₀.₂₅Ga₀.₇₅N": {"valence": -0.83, "conduction": 3.65}}}, "binding_energy_eV": {"against a free N atom": {"with both in charge +2": {"HSE06": 4.63, "HISS": 4.73, "r²SCAN": 4.6}, "with both in charge +1": {"HSE06": 5.42, "HISS": 5.39, "r²SCAN": 5.36}, "with both in charge 0": {"HSE06": 5.99, "HISS": 6.11, "r²SCAN": 6.16}, "with both in charge −1": {"HSE06": 7.83, "HISS": 8.01, "r²SCAN": 7.83}, "at the valence edge": {"HSE06": 5.14, "HISS": 5.85, "r²SCAN": 4.6}, "at mid-gap": {"HSE06": 5.99, "HISS": 6.11, "r²SCAN": 6.16}, "at the conduction edge": {"HSE06": 7.56, "HISS": 8.01, "r²SCAN": 7.41}}}, "reaction_energy_at_mid-gap_eV": {"exchanging atoms with N₂ molecules": {"HSE06": -1.09, "HISS": -1.43, "r²SCAN": -1.37}, "from NH₃, giving off 3/2 H₂": {"HSE06": 0.02, "HISS": -0.2, "r²SCAN": -0.38}}, "effect on the gap of Al₀.₂₅Ga₀.₇₅N": {"bare, it has a deep level in the gap; with the passivant, it has a deep level in the gap": ["HSE06", "HISS", "TASK", "r²SCAN"]}, "lowest_held_charges_as_the_Fermi_level_rises_through_that_gap": {"bare": {"HSE06": ["+2", "0"], "HISS": ["+2", "0", "−1"], "TASK": ["+2", "0", "−1"], "r²SCAN": ["+2", "0"]}, "passivated": {"HSE06": ["+4", "+3", "+2", "0", "−1"], "HISS": ["+4", "+3", "+2", "0", "−1"], "TASK": ["+1", "0", "−1"], "r²SCAN": ["+2", "0", "−1"]}}, "charge_transition_levels_eV": {"bare": {"+2/+1, which are never the lowest together in HSE06": {"HSE06": 1.93, "HISS": 2.3, "TASK": 1.03, "r²SCAN": 1.2}, "+2/0": {"HSE06": 1.72, "HISS": 2.12, "TASK": 1.0, "r²SCAN": 1.08}, "+1/0, which are never the lowest together in HSE06": {"HSE06": 1.52, "HISS": 1.94, "TASK": 0.97, "r²SCAN": 0.97}, "0/−1": {"HSE06": 3.99, "HISS": 4.5, "TASK": 3.61, "r²SCAN": 3.31}, "−1/−2": {"HSE06": 4.33, "HISS": 4.86, "TASK": 4.03, "r²SCAN": 3.72}}, "passivated": {"+4/+3": {"HSE06": 0.05, "HISS": 0.4, "TASK": -0.4, "r²SCAN": -0.5}, "+3/+2": {"HSE06": 0.46, "HISS": 0.73, "TASK": -0.12, "r²SCAN": -0.12}, "+2/+1, which are never the lowest together in HSE06": {"HSE06": 1.15, "HISS": 1.64, "TASK": -0.04, "r²SCAN": 0.45}, "+2/0": {"HSE06": 1.04, "HISS": 1.43, "TASK": 0.04, "r²SCAN": 0.31}, "+1/0, which are never the lowest together in HSE06": {"HSE06": 0.94, "HISS": 1.22, "TASK": 0.12, "r²SCAN": 0.17}, "0/−1": {"HSE06": 2.15, "HISS": 2.6, "TASK": 1.59, "r²SCAN": 1.64}}}, "agreement_of_the_functionals": {"spread_of_the_binding_energy_at_mid-gap": "0.17 eV, or 3% of HSE06's binding energy", "all_give_the_reaction_with_the_elements_one_sign": true}, "bare_at_mid-gap_in_HSE06": [{"charge": "0", "net_spin_moment_mu_B": 0, "atoms": [{"atom": "Al208", "bonds_angstrom": {"O264": 1.782, "N11": 1.79, "N14": 1.851, "O269": 1.87}, "bond_angles_degrees": [101.1, 103.3, 106.1, 109.2, 110.8, 124.3], "iao_charge": 1.18, "iao_charge_in_the_clean_stack": 1.27}, {"atom": "Al183", "bonds_angstrom": {"N11": 1.821, "O216": 1.834, "O270": 1.884, "N12": 1.985, "O184": 2.011}, "iao_charge": 1.19, "iao_charge_in_the_clean_stack": 1.26}, {"atom": "Al251", "bonds_angstrom": {"N11": 1.772, "O250": 1.783, "O198": 1.821, "O285": 1.833}, "bond_angles_degrees": [97.2, 104.5, 110.8, 110.9, 114.9, 116.8], "iao_charge": 1.25, "iao_charge_in_the_clean_stack": 1.26}, {"atom": "N11", "bonds_angstrom": {"Al251": 1.772, "Al208": 1.79, "Al183": 1.821}, "bond_angles_degrees": [111.7, 117.9, 129.0], "iao_charge": -1.15, "iao_charge_in_the_clean_stack": -0.86}, {"atom": "Ga25", "bonds_angstrom": {"N7": 1.961, "N40": 1.976, "N10": 1.987}, "bond_angles_degrees": [105.7, 107.6, 111.8], "iao_charge": 0.65, "iao_charge_in_the_clean_stack": 0.83}, {"atom": "Ga26", "bonds_angstrom": {"N41": 1.951, "N12": 1.957, "N8": 1.987}, "bond_angles_degrees": [106.1, 106.3, 106.4], "iao_charge": 0.65, "iao_charge_in_the_clean_stack": 0.83}, {"atom": "Ga29", "bonds_angstrom": {"N14": 1.96, "N44": 1.962, "N13": 1.976}, "bond_angles_degrees": [102.9, 106.4, 109.0], "iao_charge": 0.67, "iao_charge_in_the_clean_stack": 0.84}], "distances_across_the_defect_angstrom": {"Al208–Al183": 2.99, "Al183–Al251": 3.08, "Al208–Al251": 3.21}, "new_bonds_angstrom": {"N11–Al183": 1.82, "N11–Al208": 1.79}, "broken_bonds_angstrom": {"N11–Ga25": 4.31, "N11–Ga26": 3.15, "N11–Ga29": 3.06}, "largest_move_of_a_host_atom_angstrom": {"within 5 Å": 2.5, "beyond": 0.13}, "localised_orbitals": [{"eV": 0.16, "spin": "both", "filling": 1.0, "share_on_the_near_atoms": 0.7, "largest_shares": {"N11": 0.34, "N14": 0.08, "N12": 0.07, "Ga29": 0.06}}, {"eV": 0.95, "spin": "both", "filling": 1.0, "share_on_the_near_atoms": 0.59, "largest_shares": {"N11": 0.3, "Ga25": 0.12, "Ga26": 0.11, "Ga29": 0.1}}], "included_correction_for_periodic_images_eV": 0.0}], "passivated_in_HSE06": [{"charge": "+5", "net_spin_moment_mu_B": 0, "atoms": [{"atom": "N286", "bonds_angstrom": {"N11": 1.095}, "iao_charge": 0.14}, {"atom": "N11", "bonds_angstrom": {"N286": 1.095}, "iao_charge": 0.1, "iao_charge_in_the_clean_stack": -0.86}, {"atom": "Ga25", "bonds_angstrom": {"N40": 1.88, "N7": 1.881, "N10": 1.898}, "bond_angles_degrees": [114.7, 119.2, 121.2], "iao_charge": 0.87, "iao_charge_in_the_clean_stack": 0.83}, {"atom": "Ga26", "bonds_angstrom": {"N41": 1.843, "N8": 1.869, "N12": 1.888}, "bond_angles_degrees": [118.3, 119.7, 120.2], "iao_charge": 0.86, "iao_charge_in_the_clean_stack": 0.83}, {"atom": "Ga29", "bonds_angstrom": {"N44": 1.864, "N13": 1.867, "N14": 1.874}, "bond_angles_degrees": [115.2, 121.1, 122.7], "iao_charge": 0.87, "iao_charge_in_the_clean_stack": 0.84}, {"atom": "Al251", "bonds_angstrom": {"O250": 1.724, "O285": 1.754, "O219": 1.806, "O198": 1.812}, "bond_angles_degrees": [89.3, 89.5, 97.9, 114.5, 131.1, 137.1], "iao_charge": 1.32, "iao_charge_in_the_clean_stack": 1.26}, {"atom": "O185", "bonds_angstrom": {"Al236": 1.778, "Al204": 1.823, "Al262": 1.878}, "bond_angles_degrees": [98.2, 124.7, 129.3], "iao_charge": -0.88, "iao_charge_in_the_clean_stack": -0.91}, {"atom": "Al255", "bonds_angstrom": {"O177": 1.719, "O246": 1.736, "O232": 1.831, "O175": 1.844}, "bond_angles_degrees": [96.1, 97.6, 103.2, 105.2, 106.6, 140.1], "iao_charge": 1.35, "iao_charge_in_the_clean_stack": 1.32}], "new_bonds_angstrom": {"N11–N286": 1.1, "O185–Al236": 1.78, "Al195–O217": 1.93, "Al208–O216": 1.81, "O219–Al251": 1.81, "Al259–O266": 2.21}, "broken_bonds_angstrom": {"N11–Ga25": 2.47, "N11–Ga26": 2.7, "N11–Ga29": 2.43, "N11–Al251": 2.95, "O185–Al255": 2.7, "Al195–O264": 2.62, "Al196–O234": 2.68, "O216–Al236": 3.05, "Al220–O282": 2.84}, "largest_move_of_a_host_atom_angstrom": {"within 5 Å": 1.61, "beyond": 1.04}, "localised_orbitals": [{"eV": 0.79, "spin": "both", "filling": 0.0, "share_on_the_near_atoms": 0.85, "largest_shares": {"N286": 0.4, "N11": 0.34}}, {"eV": 0.94, "spin": "both", "filling": 0.0, "share_on_the_near_atoms": 0.92, "largest_shares": {"N286": 0.41, "N11": 0.4}}], "included_correction_for_periodic_images_eV": 2.33}, {"charge": "+4", "net_spin_moment_mu_B": 1, "atoms": [{"atom": "N286", "bonds_angstrom": {"N11": 1.169, "Al251": 2.137, "Al183": 2.218}, "bond_angles_degrees": [111.9, 120.9, 121.8], "iao_charge": -0.11}, {"atom": "N11", "bonds_angstrom": {"N286": 1.169, "Ga26": 2.189}, "bond_angles_degrees": [106.7], "iao_charge": -0.1, "iao_charge_in_the_clean_stack": -0.86}, {"atom": "Ga25", "bonds_angstrom": {"N7": 1.878, "N40": 1.888, "N10": 1.898}, "bond_angles_degrees": [113.8, 119.2, 119.8], "iao_charge": 0.88, "iao_charge_in_the_clean_stack": 0.83}, {"atom": "Ga29", "bonds_angstrom": {"N13": 1.871, "N44": 1.873, "N14": 1.882}, "bond_angles_degrees": [114.2, 118.7, 120.2], "iao_charge": 0.88, "iao_charge_in_the_clean_stack": 0.84}, {"atom": "Al251", "bonds_angstrom": {"O250": 1.739, "O285": 1.77, "O198": 1.825, "O219": 1.858, "N286": 2.137}, "iao_charge": 1.3, "iao_charge_in_the_clean_stack": 1.26}, {"atom": "O185", "bonds_angstrom": {"Al236": 1.787, "Al204": 1.821, "Al262": 1.89}, "bond_angles_degrees": [99.0, 124.0, 128.5], "iao_charge": -0.88, "iao_charge_in_the_clean_stack": -0.91}, {"atom": "Al255", "bonds_angstrom": {"O177": 1.724, "O246": 1.735, "O232": 1.835, "O175": 1.84}, "bond_angles_degrees": [95.6, 97.9, 102.8, 105.3, 106.3, 140.6], "iao_charge": 1.35, "iao_charge_in_the_clean_stack": 1.32}, {"atom": "Al196", "bonds_angstrom": {"O181": 1.774, "O153": 1.828, "O152": 1.84, "O163": 1.849}, "bond_angles_degrees": [95.8, 103.8, 107.0, 109.4, 117.5, 120.2], "iao_charge": 1.36, "iao_charge_in_the_clean_stack": 1.34}], "new_bonds_angstrom": {"N11–N286": 1.17, "Al183–N286": 2.22, "O185–Al236": 1.79, "Al208–O216": 1.81, "O219–Al251": 1.86, "Al251–N286": 2.14}, "broken_bonds_angstrom": {"N11–Ga25": 2.86, "N11–Ga29": 2.37, "N11–Al251": 2.79, "O185–Al255": 2.68, "Al196–O234": 2.55, "O216–Al236": 3.0, "Al220–O282": 2.71, "O237–Al240": 2.57}, "largest_move_of_a_host_atom_angstrom": {"within 5 Å": 1.61, "beyond": 0.47}, "hirshfeld_spins": {"N11": 0.4, "N286": 0.32}, "hyperfine_couplings_MHz": [{"atom": "Ga26", "isotope": "Ga-69", "isotropic": 26.2, "principal_values": [5.6, 6.7, 66.3]}, {"atom": "Al183", "isotope": "Al-27", "isotropic": 49.4, "principal_values": [41.3, 41.6, 65.3]}, {"atom": "N11", "isotope": "N-14", "isotropic": 12.0, "principal_values": [-12.8, -11.9, 60.6]}, {"atom": "Al251", "isotope": "Al-27", "isotropic": 32.6, "principal_values": [27.9, 28.0, 41.7]}], "localised_orbitals": [{"eV": 0.98, "spin": "down", "filling": 0.0, "share_on_the_near_atoms": 0.88, "largest_shares": {"N11": 0.34, "N286": 0.3, "Ga26": 0.06, "Al183": 0.05}}, {"eV": 1.09, "spin": "up", "filling": 0.0, "share_on_the_near_atoms": 0.86, "largest_shares": {"N286": 0.38, "N11": 0.32}}, {"eV": 1.33, "spin": "down", "filling": 0.0, "share_on_the_near_atoms": 0.85, "largest_shares": {"N286": 0.36, "N11": 0.33}}], "included_correction_for_periodic_images_eV": 1.55}, {"charge": "+3", "net_spin_moment_mu_B": 0, "atoms": [{"atom": "N286", "bonds_angstrom": {"N11": 1.254, "Al251": 1.947, "Al183": 2.171}, "bond_angles_degrees": [112.3, 120.8, 121.8], "iao_charge": -0.27}, {"atom": "N11", "bonds_angstrom": {"N286": 1.254, "Ga26": 1.998, "Ga25": 2.257}, "bond_angles_degrees": [106.1, 110.9, 128.1], "iao_charge": -0.28, "iao_charge_in_the_clean_stack": -0.86}, {"atom": "Ga29", "bonds_angstrom": {"N13": 1.875, "N14": 1.879, "N44": 1.879}, "bond_angles_degrees": [113.3, 118.2, 119.3], "iao_charge": 0.9, "iao_charge_in_the_clean_stack": 0.84}, {"atom": "Al251", "bonds_angstrom": {"O250": 1.757, "O285": 1.791, "O198": 1.869, "O219": 1.883, "N286": 1.947}, "iao_charge": 1.29, "iao_charge_in_the_clean_stack": 1.26}, {"atom": "O185", "bonds_angstrom": {"Al236": 1.799, "Al204": 1.818, "Al262": 1.892}, "bond_angles_degrees": [99.0, 124.8, 127.6], "iao_charge": -0.88, "iao_charge_in_the_clean_stack": -0.91}, {"atom": "Al255", "bonds_angstrom": {"O177": 1.728, "O246": 1.736, "O175": 1.834, "O232": 1.84}, "bond_angles_degrees": [95.0, 98.2, 102.6, 105.5, 105.9, 140.9], "iao_charge": 1.35, "iao_charge_in_the_clean_stack": 1.32}, {"atom": "Al196", "bonds_angstrom": {"O181": 1.771, "O153": 1.826, "O152": 1.847, "O163": 1.852}, "bond_angles_degrees": [95.5, 103.0, 106.9, 109.3, 118.2, 120.5], "iao_charge": 1.36, "iao_charge_in_the_clean_stack": 1.34}, {"atom": "O234", "bonds_angstrom": {"Al276": 1.735, "Al189": 1.803, "Al209": 1.83}, "bond_angles_degrees": [97.0, 125.7, 131.6], "iao_charge": -0.9, "iao_charge_in_the_clean_stack": -0.89}], "new_bonds_angstrom": {"N11–N286": 1.25, "Al183–N286": 2.17, "O185–Al236": 1.8, "Al208–O216": 1.8, "O219–Al251": 1.88, "Al251–N286": 1.95}, "broken_bonds_angstrom": {"N11–Ga29": 2.52, "N11–Al251": 2.69, "O185–Al255": 2.67, "Al196–O234": 2.51, "O216–Al236": 2.96, "Al220–O282": 2.68, "O237–Al240": 2.57}, "largest_move_of_a_host_atom_angstrom": {"within 5 Å": 1.62, "beyond": 0.46}, "localised_orbitals": [{"eV": 1.61, "spin": "both", "filling": 0.0, "share_on_the_near_atoms": 0.9, "largest_shares": {"N286": 0.41, "N11": 0.29}}], "included_correction_for_periodic_images_eV": 0.84}, {"charge": "+2", "net_spin_moment_mu_B": 1, "atoms": [{"atom": "N286", "bonds_angstrom": {"N11": 1.398, "Al251": 1.906, "Al183": 2.052}, "bond_angles_degrees": [107.6, 121.9, 122.7], "iao_charge": -0.44}, {"atom": "N11", "bonds_angstrom": {"N286": 1.398, "Ga26": 1.978, "Ga29": 2.058, "Ga25": 2.178}, "bond_angles_degrees": [101.0, 104.7, 104.9, 106.7, 113.2, 126.5], "iao_charge": -0.47, "iao_charge_in_the_clean_stack": -0.86}, {"atom": "Al251", "bonds_angstrom": {"O250": 1.773, "O285": 1.809, "O198": 1.86, "N286": 1.906, "O219": 1.933}, "iao_charge": 1.28, "iao_charge_in_the_clean_stack": 1.26}, {"atom": "O185", "bonds_angstrom": {"Al236": 1.811, "Al204": 1.814, "Al262": 1.892}, "bond_angles_degrees": [99.3, 123.8, 126.0], "iao_charge": -0.88, "iao_charge_in_the_clean_stack": -0.91}, {"atom": "Al255", "bonds_angstrom": {"O177": 1.735, "O246": 1.738, "O175": 1.831, "O232": 1.846}, "bond_angles_degrees": [94.2, 97.9, 102.5, 104.9, 106.3, 141.5], "iao_charge": 1.34, "iao_charge_in_the_clean_stack": 1.32}, {"atom": "O216", "bonds_angstrom": {"Al183": 1.776, "Al208": 1.807, "Al259": 1.807}, "bond_angles_degrees": [93.9, 120.7, 139.7], "iao_charge": -0.89, "iao_charge_in_the_clean_stack": -0.91}, {"atom": "Al236", "bonds_angstrom": {"O184": 1.747, "O266": 1.748, "O185": 1.811, "O229": 1.868}, "bond_angles_degrees": [98.0, 99.3, 102.4, 115.2, 119.4, 123.3], "iao_charge": 1.35, "iao_charge_in_the_clean_stack": 1.37}, {"atom": "Al220", "bonds_angstrom": {"O269": 1.753, "O254": 1.783, "O242": 1.799, "N5": 1.874}, "bond_angles_degrees": [92.8, 98.0, 109.9, 113.9, 119.7, 124.4], "iao_charge": 1.29, "iao_charge_in_the_clean_stack": 1.26}], "new_bonds_angstrom": {"N11–N286": 1.4, "Al183–N286": 2.05, "O185–Al236": 1.81, "Al208–O216": 1.81, "O219–Al251": 1.93, "Al251–N286": 1.91}, "broken_bonds_angstrom": {"N11–Al251": 2.68, "O185–Al255": 2.61, "O216–Al236": 2.92, "Al220–O282": 2.67, "O237–Al240": 2.58}, "largest_move_of_a_host_atom_angstrom": {"within 5 Å": 1.54, "beyond": 0.44}, "hirshfeld_spins": {"N286": 0.57, "N11": 0.17}, "hyperfine_couplings_MHz": [{"atom": "Ga29", "isotope": "Ga-69", "isotropic": 172.5, "principal_values": [155.0, 156.0, 206.4]}, {"atom": "N286", "isotope": "N-14", "isotropic": 29.9, "principal_values": [-4.8, -3.7, 98.1]}, {"atom": "O198", "isotope": "O-17", "isotropic": -27.9, "principal_values": [-44.0, -20.0, -19.8]}, {"atom": "N11", "isotope": "N-14", "isotropic": 3.9, "principal_values": [-5.7, -5.4, 22.7]}], "localised_orbitals": [{"eV": 2.33, "spin": "down", "filling": 0.0, "share_on_the_near_atoms": 0.89, "largest_shares": {"N286": 0.52, "N11": 0.15}}], "included_correction_for_periodic_images_eV": 0.34}, {"charge": "+1", "net_spin_moment_mu_B": 0, "atoms": [{"atom": "N286", "bonds_angstrom": {"N11": 1.594, "Al251": 1.841, "Al183": 1.946, "Al208": 1.96}, "bond_angles_degrees": [81.6, 103.8, 112.0, 114.5, 118.8, 124.9], "iao_charge": -0.73}, {"atom": "N11", "bonds_angstrom": {"N286": 1.594, "Ga29": 1.954, "Ga26": 1.962}, "bond_angles_degrees": [105.3, 105.8, 113.0], "iao_charge": -0.6, "iao_charge_in_the_clean_stack": -0.86}, {"atom": "Ga25", "bonds_angstrom": {"N7": 1.885, "N10": 1.913, "N40": 1.943}, "bond_angles_degrees": [109.0, 115.0, 118.5], "iao_charge": 0.88, "iao_charge_in_the_clean_stack": 0.83}], "new_bonds_angstrom": {"N11–N286": 1.59, "Al183–N286": 1.95, "Al208–N286": 1.96, "Al251–N286": 1.84}, "broken_bonds_angstrom": {"N11–Ga25": 2.73}, "largest_move_of_a_host_atom_angstrom": {"within 5 Å": 0.61, "beyond": 0.09}, "included_correction_for_periodic_images_eV": 0.1}, {"charge": "0", "net_spin_moment_mu_B": 1, "atoms": [{"atom": "N286", "bonds_angstrom": {"Al208": 1.854, "Al183": 1.871, "Al251": 1.878}, "bond_angles_degrees": [116.0, 117.5, 124.7], "iao_charge": -0.74}], "new_bonds_angstrom": {"Al183–N286": 1.87, "Al208–N286": 1.85, "Al251–N286": 1.88}, "largest_move_of_a_host_atom_angstrom": {"within 5 Å": 0.07, "beyond": 0.02}, "hirshfeld_spins": {"N286": 0.73}, "hyperfine_couplings_MHz": [{"atom": "N286", "isotope": "N-14", "isotropic": 26.6, "principal_values": [-13.0, -12.9, 105.7]}, {"atom": "Al208", "isotope": "Al-27", "isotropic": -33.8, "principal_values": [-35.5, -35.2, -30.5]}, {"atom": "Al183", "isotope": "Al-27", "isotropic": -32.8, "principal_values": [-33.8, -33.3, -31.2]}, {"atom": "O184", "isotope": "O-17", "isotropic": -17.5, "principal_values": [-25.4, -13.6, -13.5]}], "localised_orbitals": [{"eV": 2.78, "spin": "down", "filling": 0.0, "share_on_the_near_atoms": 0.93, "largest_shares": {"N286": 0.68}}], "included_correction_for_periodic_images_eV": 0.0, "near_atoms_angstrom": {"N286": [0.0, 0.0, 0.0], "Al208": [1.69, 0.66, 0.39], "Al183": [-1.41, 1.21, 0.16], "Al251": [-0.43, -1.82, -0.12], "O184": [-1.5, 1.22, -1.8], "N11": [-0.49, -1.76, 1.98], "O250": [-0.48, -1.71, -2.06], "N14": [1.71, 0.59, 2.22], "N12": [-1.42, 1.34, 2.1], "O264": [2.88, -0.51, -0.15], "O216": [-0.79, 2.9, -0.11], "O198": [-2.23, -2.16, -0.19], "O269": [2.04, 2.41, 0.01], "O285": [0.94, -3.07, -0.14], "Ga29": [1.24, -1.26, 2.7], "O237": [1.73, 0.29, -2.75], "Ga26": [-1.8, -0.49, 2.68]}}, {"charge": "−1", "net_spin_moment_mu_B": 0, "atoms": [{"atom": "N286", "bonds_angstrom": {"Al208": 1.754, "Al183": 1.79, "Al251": 1.798}, "bond_angles_degrees": [115.7, 116.4, 125.2], "iao_charge": -1.16}], "new_bonds_angstrom": {"Al183–N286": 1.79, "Al208–N286": 1.75, "Al251–N286": 1.8}, "largest_move_of_a_host_atom_angstrom": {"within 5 Å": 0.1, "beyond": 0.06}, "localised_orbitals": [{"eV": 1.65, "spin": "both", "filling": 1.0, "share_on_the_near_atoms": 0.93, "largest_shares": {"N286": 0.65}}], "included_correction_for_periodic_images_eV": 0.13}], "higher_forms_with_the_passivant": {"charge +4": {"r²SCAN": [{"eV_higher": 0.97, "net_spin_moment_mu_B": 1, "new_bonds_angstrom": {"N11–N286": 1.18, "O185–Al236": 1.89, "Al195–O217": 2.1, "Al204–O267": 2.21, "Al208–O282": 2.04, "O219–Al251": 1.85, "Al251–N286": 2.01}, "broken_bonds_angstrom": {"N11–Ga29": 2.45, "N11–Al251": 2.79, "O185–Al255": 2.6, "Al196–O234": 2.72, "Al220–O282": 2.8, "O237–Al240": 2.75, "O267–Al275": 2.49}}]}, "charge +3": {"HSE06": [{"eV_higher": 0.11, "net_spin_moment_mu_B": 2, "new_bonds_angstrom": {"N11–N286": 1.27, "Al183–N286": 2.14, "O185–Al236": 1.8, "Al208–O216": 1.82, "O219–Al251": 1.91, "Al251–N286": 2.03}, "broken_bonds_angstrom": {"N11–Ga25": 2.63, "N11–Al251": 2.68, "O185–Al255": 2.62, "O216–Al236": 2.94, "Al220–O282": 2.68, "O237–Al240": 2.58}}], "r²SCAN": [{"eV_higher": 0.05, "net_spin_moment_mu_B": 2, "new_bonds_angstrom": {"N11–N286": 1.28, "Al183–N286": 2.14, "O185–Al236": 1.8, "Al208–O216": 1.82, "O219–Al251": 1.91, "Al251–N286": 2.02}, "broken_bonds_angstrom": {"N11–Ga25": 2.58, "N11–Al251": 2.68, "O185–Al255": 2.62, "O216–Al236": 2.94, "Al220–O282": 2.69, "O237–Al240": 2.57}}, {"eV_higher": 1.44, "net_spin_moment_mu_B": 0, "new_bonds_angstrom": {"N11–N286": 1.27, "Al183–N286": 2.25, "Al195–O217": 2.26, "Al208–O282": 2.05, "O219–Al251": 1.9, "Al251–N286": 1.95}, "broken_bonds_angstrom": {"N11–Ga29": 2.4, "N11–Al251": 2.67, "Al220–O282": 2.75, "O237–Al240": 2.58}}, {"eV_higher": 3.25, "net_spin_moment_mu_B": 0, "new_bonds_angstrom": {"N11–O198": 1.57, "Al183–N286": 1.87, "Al208–N286": 1.82, "Al251–N286": 1.82}, "broken_bonds_angstrom": {"N11–Ga29": 2.93, "Al173–O265": 2.84, "O198–Al202": 2.39}}]}, "charge +2": {"r²SCAN": [{"eV_higher": 0.74, "net_spin_moment_mu_B": 1, "new_bonds_angstrom": {"N11–N286": 1.42, "Al183–N286": 2.0, "Al208–N286": 2.03, "O219–Al251": 2.08, "Al251–N286": 2.11}, "broken_bonds_angstrom": {"N11–Ga25": 3.05, "N11–Al251": 2.49}}, {"eV_higher": 2.54, "net_spin_moment_mu_B": 1, "new_bonds_angstrom": {"N11–O198": 1.62, "Al183–N286": 1.88, "Al208–N286": 1.83, "Al251–N286": 1.85}, "broken_bonds_angstrom": {"N11–Ga29": 2.93, "Al173–O265": 2.77, "O198–Al202": 2.31}}]}, "charge +1": {"r²SCAN": [{"eV_higher": 0.24, "net_spin_moment_mu_B": 0, "new_bonds_angstrom": {"N11–N286": 1.61, "Al183–N286": 1.96, "O185–Al236": 1.84, "Al208–O216": 1.86, "Al208–N286": 2.22, "O219–Al251": 2.13, "Al251–N286": 1.87}, "broken_bonds_angstrom": {"N11–Al251": 2.53, "O185–Al255": 2.52, "O216–Al236": 2.84, "Al220–O282": 2.56, "O237–Al240": 2.52}}, {"eV_higher": 1.34, "net_spin_moment_mu_B": 0, "new_bonds_angstrom": {"Al183–N286": 1.97, "O198–Al257": 2.07, "Al208–N286": 1.94, "O250–N286": 1.62, "Al251–N286": 1.86}, "broken_bonds_angstrom": {"O250–Al257": 2.55}}, {"eV_higher": 2.77, "net_spin_moment_mu_B": 0, "new_bonds_angstrom": {"N11–O198": 1.63, "Al183–N286": 1.81, "Al208–N286": 1.74, "Al251–N286": 1.76}, "broken_bonds_angstrom": {"N11–Al251": 2.57, "Al173–O265": 3.12, "O198–Al202": 2.62}}]}, "charge 0": {"r²SCAN": [{"eV_higher": 1.04, "net_spin_moment_mu_B": 1, "new_bonds_angstrom": {"Al183–O237": 1.82, "Al183–O250": 1.78, "Al183–N286": 1.77, "Al208–N286": 1.78, "Al241–O270": 2.1, "Al251–N286": 1.8}, "broken_bonds_angstrom": {"N12–Al183": 4.64, "Al183–O216": 3.59, "Al183–O270": 3.7, "Al220–O282": 2.45, "O250–Al251": 2.88}}]}}, "run_times": ["r²SCAN relaxation in our DFT code, 26 runs (284 to 285 atoms): 55 to 478 s each on 16 vCPUs (AMD EPYC, Intel Xeon).", "search of the defect's forms with the learned potential PET-MAD, 4 runs (284 to 285 atoms): 181 to 624 s each on 16 vCPUs (AMD EPYC, Intel Xeon).", "r²SCAN single point with a search for lower states in our DFT code, 7 runs (284 to 285 atoms): 111 to 322 s each on 16 vCPUs (AMD EPYC).", "r²SCAN rough single points on the proposed forms in our DFT code, 11 runs (284 to 285 atoms): 71 to 192 s each on 16 vCPUs (AMD EPYC, AMD EPYC 9755).", "relaxations with a learned potential, and not DFT, 16 runs (284 to 285 atoms): 9 to 23 s each on one shared H100.", "HSE06 relaxation in our DFT code (285 atoms): 322 s on 16 vCPUs (AMD EPYC).", "HSE06 single point with a search for lower states in our DFT code, 6 runs (284 to 285 atoms): 35 to 64 s each on one H200.", "HSE06 relaxation in our DFT code, 9 runs (284 to 285 atoms): 15 to 42 s each on one H100.", "HSE06 relaxation in our DFT code, 5 runs (284 atoms): 16 to 31 s each on one H200.", "r²SCAN relaxation in our DFT code, 38 runs (285 atoms): 11 to 35 s each on one H100.", "r²SCAN single point with a search for lower states in our DFT code, 7 runs (285 atoms): 12 to 31 s each on one H100.", "HSE06 single point with a search for lower states in our DFT code, 7 runs (285 atoms): 37 to 56 s each on one H100.", "HISS single point with a search for lower states in our DFT code, 6 runs (284 to 285 atoms): 54 to 75 s each on one H200.", "TASK single point with a search for lower states in our DFT code, 6 runs (284 to 285 atoms): 141 to 430 s each on 16 vCPUs (AMD EPYC).", "HISS single point with a search for lower states in our DFT code, 7 runs (285 atoms): 53 to 92 s each on one H100.", "TASK single point with a search for lower states in our DFT code, 7 runs (285 atoms): 13 to 19 s each on one H100."]}